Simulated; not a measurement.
{"formula": "Ca3ZnN", "space_group": "Pm-3m", "property": "magnetic ground state among collinear orders", "method": {"name": "r²SCAN", "program": "dft", "known_error": "On insulators without a U in our tests, it told rightly whether a magnet has a net moment or is an antiferromagnet in 124 of 135, missed measured ordered moments by 0.4 μB on average, and gave an order to 9 of 22 that really have none. Its competing phases and elements may have used any of our builds. Put on one zero, their energies agreed within 0.13 meV per atom in nine of ten, but about one magnetic run in fifty ended in another state."}, "notes": ["The moments are spins alone, and a site's is that within a sphere whose radius is about 0.4 of its atom's shortest bond."], "caution": "Some of these results are doubtful; see the notes after them.", "values": {"magnetic_order": "antiferromagnetic", "kind_of_order_is_decided_in_this_method": true, "net_moment_μB_per_formula_unit": 0.0, "site_moments_μB": {"Zn": [0.47, -0.47]}, "list_of_orders": [{"order": "the ground state's order (spins opposed in all of the Zn–Zn pairs at 4.87 Å)", "energy_meV_per_magnetic_atom": -103}, {"order": "spins opposed in 2/3 of the Zn–Zn pairs at 4.87 Å (0.3 μB on Zn)", "energy_meV_per_magnetic_atom": -76}, {"order": "spins opposed in 1/3 of the Zn–Zn pairs at 4.87 Å (0.2 μB on Zn)", "energy_meV_per_magnetic_atom": -41}, {"order": "no moments", "energy_meV_per_magnetic_atom": 0}]}, "structure": {"cell": {"a": 4.868}, "sites": [["Ca", "3c", 0, 0.5, 0.5], ["Zn", "1a", 0, 0, 0], ["N", "1b", 0.5, 0.5, 0.5]], "relaxed_in": "r²SCAN", "starting_structure": "a calculated one from the Alexandria database"}, "ground_state": {"method": "r²SCAN", "program": "dft", "energy_above_hull_meV_per_atom": 32}, "notes_on_the_results": {"notes": ["By their coarse meshes of k-points, the list's energies can be several meV off.", "Spins are opposed in all of the Zn–Zn pairs at 4.87 Å and in none at 6.88 Å. The spins form alternating (111) layers, 2.8 Å apart.", "This is the lowest state found from seven collinear starts. The list's distances and energies, per Zn, are from rougher runs with fewer k-points, on the structure relaxed from parallel spins. With the full k-points, and relaxed only where that promised a gain, this state lies 110 meV per Zn below the state without moments. Relaxing this order promised next to no gain, so its structure is the one to which the parallel start relaxed. In the list, the states at −76, −41 and 0 are metals.", "In r²SCAN, a gap as narrow as this crystal's is often half the real one, or less."]}}